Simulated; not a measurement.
{"formula": "Yb3SnO", "space_group": "Pm-3m", "property": "surface energy and work function", "of": {"face": "(1 1 0)", "termination": "half a plane of YbSnO, with 2 Yb at 1.68 Å beneath it as cut"}, "method": {"name": "r²SCAN on a slab", "program": "dft", "known_error": "In our r²SCAN tests, work functions were 0.2 eV too low on average and up to 0.7 (37 faces of 16 crystals), and five elements' mean surface energies within 21% of measurement; compounds' are untested."}, "notes": ["The surface stress is rough: in our test on one face of a metal, it went from 0.8 to 1.9 N/m with the mesh and the thickness.", "The cut leaves half of one plane on each side, and a face that ends in a whole plane can have very different values.", "The cut breaks 18.7 Yb–Sn (3.36 Å), 18.7 Yb–Yb (3.36 Å) and 9.4 Yb–O (2.38 Å) bonds per nm², for the two new faces together.", "The slab is bare and stoichiometric. A learned potential (PET-OMat) chose its cut and starting positions, from which r²SCAN relaxed it. A reconstruction may have been missed, and no other thickness was tried.", "The values leave out spin–orbit coupling.", "The remaining notes are on the crystal's structure and ground state.", "r²SCAN binds trivalent Yb too weakly, by about 0.6 eV for each Yb atom beyond its usual error, and divalent YbCl₂ by 0.4, in our tests against measurement."], "caution": "Some of these results are doubtful; see the notes after them.", "structure": {"cell": {"a": 4.758}, "sites": [["Yb", "3c", 0, 0.5, 0.5], ["Sn", "1a", 0, 0, 0], ["O", "1b", 0.5, 0.5, 0.5]], "relaxed_in": "r²SCAN", "starting_structure": "a measured one from the Crystallography Open Database", "slab": {"atoms": 50, "thickness_A": 16.8, "surface_cell": {"a": 6.73, "b": 9.52, "gamma": 90.0}}}, "values": {"surface_energy_J_per_m2": 1.24, "work_function_eV": 3.47, "tensile_surface_stress_averaged_over_directions_N_per_m": 0.9, "outer_atoms_move_out_from_slab_middle_A": {"Yb": 0.26, "Sn": -0.15, "O": -0.28}}, "ground_state": {"method": "r²SCAN", "program": "dft", "energy_above_hull_meV_per_atom": 0, "magnetic_order": "none"}, "notes_on_the_results": {"notes": ["Those differ slightly, which adds to the error of any difference between the runs, and can by itself fail a check.", "Another cut of this face gives 1.16 J/m².", "The remaining notes are on the crystal's structure and ground state.", "r²SCAN puts ytterbium's filled 4f states too high, which often closes a gap. In that functional the crystal's electrons nearly fill whole bands, so the real one may well be a semiconductor.", "Spin–orbit coupling takes the ground state's density of states at the Fermi level from 0.39 to 8.24 per eV per atom. So large a change may come from a sharp peak, and is then unreliable."]}, "run_times": {"this_property": ["The learned potential PET-OMat, first guess at the structure, which DFT may not use (5 atoms): 8 s on 4 vCPUs (AMD EPYC).", "The learned potential PET-OMat, screening and relaxations of candidate slabs, 3 runs (at most 112 atoms): from 30 s (1 face) to 2.1 min (7 faces) on 16 vCPUs (AMD EPYC), summing to 3.7 min.", "r²SCAN relaxation in a fixed cell (30 atoms, 36 k-points, cell with vacuum, 7 steps): 58 s on one H100 GPU.", "r²SCAN relaxation in a fixed cell (30 atoms, 36 k-points, cell with vacuum, 5 steps): 27 min on 4 vCPUs (Intel Xeon Platinum 8488C).", "r²SCAN single point (30 atoms, 81 k-points, cell with vacuum): 19 s on one H100 GPU.", "r²SCAN single point, 3 runs: from 77 s (10 atoms, 1,134 k-points) to 17 min (30 atoms, 81 k-points, cell with vacuum) on 4 vCPUs, summing to 20 min.", "r²SCAN relaxation in a fixed cell, 3 runs (24 k-points, cell with vacuum): from 84 s (50 atoms, 5 steps) to 2.7 min (50 atoms, 6 steps) on 16 vCPUs, summing to 6.7 min.", "r²SCAN single point (60 atoms, 45 k-points, cell with vacuum): 7 s on one H100 GPU.", "r²SCAN single point (10 atoms, 1,080 k-points): 2.1 min on 4 vCPUs (AMD EPYC 9R45).", "r²SCAN single point, 3 runs: from 27 s (10 atoms, 1,080 k-points) to 2.5 min (50 atoms, 54 k-points, cell with vacuum) on 16 vCPUs (AMD EPYC), summing to 4.0 min.", "Together these used 7.1 vCPU-hours and 83 s of an H100.", "These runs were for 5 cuts of its faces together."]}}